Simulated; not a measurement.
{"formula": "ZrTi2Ni2Pd2As4", "space_group": "Pm", "property": "band gap", "method": {"name": "HSE06, without phonons or spin–orbit coupling", "program": "dft", "known_error": "In our tests HSE06 closed several narrow gaps, of up to 0.3 eV, and an optical one of 0.75 eV. A zero can also be false where the real crystal has a lower symmetry."}, "caution": "The crystal's structure or ground state is in some doubt; see the notes after the results.", "structure": {"cell": {"a": 6.373, "b": 3.807, "c": 7.311, "beta": 90.73}, "sites": [["Zr", "1a", 0, 0, 0], ["Ti", "1b", 0.0741, 0.5, 0.6115], ["Ti", "1b", 0.5619, 0.5, 0.4904], ["Ni", "1a", 0.9181, 0, 0.3658], ["Ni", "1b", 0.1602, 0.5, 0.2568], ["Pd", "1a", 0.3809, 0, 0.7406], ["Pd", "1b", 0.6798, 0.5, 0.8756], ["As", "1a", 0.2942, 0, 0.4028], ["As", "1a", 0.792, 0, 0.6622], ["As", "1b", 0.2879, 0.5, 0.946], ["As", "1b", 0.7752, 0.5, 0.208]], "relaxed_in": "r²SCAN", "starting_structure": "a calculated one from the Open Quantum Materials Database"}, "values": {"band_gap_eV": 0.0}, "ground_state": {"method": "r²SCAN", "program": "dft", "energy_above_hull_meV_per_atom": 12, "band_gap_eV": 0.0, "magnetic_order": "none"}, "notes_on_the_results": {"notes": ["The valence and conduction bands overlap, by at least 0.25 eV.", "The remaining notes are on the crystal's structure and ground state.", "The ground state's bands, in r²SCAN, touch or overlap only slightly, and that functional can close a real gap."]}, "run_times": {"this_property": ["HSE06 single point with band energies (11 atoms, 105 k-points, bands at 18 k-points): 8.5 min on 16 vCPUs (AMD EPYC)."]}}